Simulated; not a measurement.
{"formula": "C6H6Cl2FeN2S2", "space_group": "C2/c", "property": "effective masses", "method": {"name": "r²SCAN+rVV10 without spin–orbit coupling or phonons, as the bare bands' conductivity masses, averaged over each edge's carriers at 300 K", "program": "The DFT code and BoltzTraP2 26.3.1", "known_error": "We have no test on magnets or on bands as narrow as its electrons' and holes', whose masses depend strongly on the functional, and whose real carriers often hop as small polarons."}, "notes": ["A carrier's mass is the harmonic mean over directions.", "The distance to the next band is the least at one k-point, among the states within 0.1 eV of the edge.", "The masses are averaged over magnetic domains.", "The moments are held in their order, which a real crystal may have lost at 300 K. Another order, even of nearly the same energy, can halve or double a heavy mass.", "Values are capped at 50 mₑ. A heavier mass is only rough, and the interpolation's noise can make it far too light.", "The remaining notes are on the crystal's structure and ground state.", "Without a U, the gap in r²SCAN+rVV10 of a compound with moments on an open d shell can be several times too narrow.", "r²SCAN+rVV10 can choose the wrong magnetic order, or give one to a crystal that really has none."], "caution": "Some of these results are doubtful; see the notes after them.", "structure": {"cell": {"a": 17.632, "b": 3.615, "c": 14.731, "beta": 95.48}, "sites": [["Fe", "4e", 0, 0.0394, 0.25], ["C", "8f", 0.0854, 0.1281, 0.0789], ["C", "8f", 0.1652, 0.0657, 0.6942], ["C", "8f", 0.2143, 0.0572, 0.6283], ["N", "8f", 0.092, 0.0394, 0.1659], ["H", "8f", 0.0331, 0.2259, 0.0428], ["H", "8f", 0.1788, 0.1486, 0.7643], ["H", "8f", 0.2257, 0.376, 0.3662], ["S", "8f", 0.1674, 0.0855, 0.0275], ["Cl", "8f", 0.064, 0.4632, 0.8468]], "relaxed_in": "r²SCAN+rVV10", "starting_structure": "a measured one from the Crystallography Open Database"}, "values": {"electron_mass_mₑ": 19, "electron_masses_by_direction_mₑ": {"along b": 6.3, "at 20° from [10−1]": "over 50", "at 10° from [101]": "over 50"}, "electron_density_of_states_mass_mₑ": 14, "effective_density_of_conduction_states_at_300_K_per_cm3": 1.3e+21, "distance_to_the_next_conduction_band_of_its_spin_eV": 0.0, "hole_mass_mₑ": "over 50", "hole_masses_by_direction_mₑ": {"at 23° from [10−1]": "over 50", "along b": "over 50", "at 13° from [101]": "over 50"}, "hole_density_of_states_mass_mₑ": 21, "effective_density_of_valence_states_at_300_K_per_cm3": 2.4e+21, "distance_to_the_next_valence_band_of_its_spin_eV": 0.0}, "ground_state": {"method": "r²SCAN+rVV10", "program": "dft", "energy_above_hull_meV_per_atom": 281, "magnetic_order": "antiferromagnetic"}, "notes_on_the_results": {"notes": ["Electrons: 6.30 mₑ along b, 1100 at 20° from [10−1] and 2300 at 10° from [101], with a harmonic mean of 18.7. Their density-of-states mass, with all bands and valleys, is 14.1 mₑ. Two bands of one spin meet at the edge.", "Holes: 220 mₑ at 23° from [10−1], 230 along b and 950 at 13° from [101], with a harmonic mean of 300. Their density-of-states mass, with all bands and valleys, is 20.7 mₑ. At the edge's own wavevector, the next band of its spin lies 0.02 eV lower. Among the states within 0.1 eV of the edge, that vertical distance falls to zero.", "The gap of these bands, 1.07 eV, is well under HSE06's, 3.00, but HSE06 can overstate the gaps of such compounds, so either may be the nearer.", "The magnetic cell is twice as large as the crystal's primitive cell. That folds the bands, so the next band can be the same one, brought from another wavevector.", "The remaining notes are on the crystal's structure and ground state.", "Its volume ends 5% smaller than in the measured structure from which it began. The calculation leaves out thermal and zero-point expansion."]}, "run_times": {"this_property": ["r²SCAN+rVV10 single point with band energies, 5 runs (76 atoms, 48 k-points, spin-polarised): from 2.2 min (bands at 31 k-points) to 5.8 min (bands at 320 k-points) on 16 vCPUs (AMD EPYC), summing to 18 min.", "BoltzTraP2, band interpolation and Boltzmann transport (76 atoms, 12 bands, 87 irreducible k-points): 2 s on 4 vCPUs (Intel Xeon).", "Together these used 4.9 vCPU-hours."]}}